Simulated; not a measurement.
{"formula": "Nb3B3C", "space_group": "Cmcm", "property": "vacancy", "of": {"defect": "B vacancy", "site": ["B", "4c", 0, 0.4845, 0.25], "charge": 0}, "method": {"name": "r²SCAN supercell, relaxed in a fixed cell", "program": "dft", "known_error": "In 25 pure metals the vacancy's energy was 0.3 eV from the measured one on average and up to 1.1 eV off; no alloy or metallic compound was checked, and of magnetic compounds only two oxides, whose O vacancies were 0.3 and 0.9 eV too high."}, "notes": ["It is in a supercell of 126 atoms that repeats every 9.4 Å.", "In the compound the chemical potential of B is at most its element's, and wherever it is lower, the vacancy costs less by as much.", "An element's sites are numbered in the order in which the structure lists them."], "structure": {"cell": {"a": 3.265, "b": 28.697, "c": 3.131}, "sites": [["Nb", "4c", 0, 0.0468, 0.25], ["Nb", "4c", 0, 0.7126, 0.25], ["Nb", "4c", 0, 0.862, 0.25], ["B", "4c", 0, 0.421, 0.25], ["B", "4c", 0, 0.4845, 0.25], ["B", "4c", 0, 0.6124, 0.25], ["C", "4c", 0, 0.7877, 0.25]], "relaxed_in": "r²SCAN", "starting_structure": "a measured one from the Crystallography Open Database"}, "values": {"formation_energy_with_its_atom_put_in_its_element_eV": 1.08, "the_same_with_no_atom_moved_eV": 1.19, "element_as": "α-rhombohedral B (space group R-3m)", "change_of_net_moment_muB": 0.0}, "ground_state": {"method": "r²SCAN", "program": "dft", "energy_above_hull_meV_per_atom": 2, "magnetic_order": "none"}, "notes_on_the_results": {"notes": ["Of the sites that DFT relaxed, the cheapest is B2.", "Relaxing moves the nearest atoms: 3 B by 0.02 Å outwards.", "A learned potential (PET-OMat) gave DFT its first guesses, and found no other low minimum by pushing the atoms around this vacancy. Also relaxed: B1, 0.52 eV higher (its largest move is Nb's 0.07 Å); B3, 0.98 eV higher (its largest move is Nb's 0.08 Å). That comparison is only on the relaxation's coarser k-points."]}, "run_times": {"this_property": ["Choice of a supercell: 1 s on 16 vCPUs (Intel Xeon).", "The learned potential PET-OMat, relaxations of a supercell with a vacancy (125 atoms, 3 defect positions): 75 s on 16 vCPUs (Intel Xeon).", "r²SCAN relaxation in a fixed cell, 4 runs (15 k-points, 4 steps): from 56 s to 62 s (both of those: 125 atoms) on 16 vCPUs (AMD EPYC), summing to 4.0 min.", "r²SCAN single point, 11 runs: from 36 s (14 atoms, 1,080 k-points) to 2.9 min (125 atoms, 120 k-points) on 16 vCPUs (AMD EPYC), summing to 17 min.", "r²SCAN single point (14 atoms, 135 k-points): 11 s on 4 vCPUs (AMD EPYC).", "Together these used 5.9 vCPU-hours.", "Its runs, timed or not, include those on the perfect crystal, but not any shared ones behind its element's energy."]}}